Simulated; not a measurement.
{"formula": "Hf3Fe2Si3", "space_group": "Cmcm", "property": "magnetic moments under pressure", "method": {"name": "r²SCAN, from cells of slightly less and more volume with the shape and atoms relaxed, at 0 K", "program": "dft", "known_error": "In our tests of r²SCAN on three strongly magnetic metals, the net moment's fall with pressure was within 12% of the measured one in two of them, but three times too small in YFe₂, and in 29 crystals whose d ln m/d ln V was 1 or more, another meta-GGA found no magnetic order in half, and typically differed by a factor of two in the rest."}, "notes": ["The values leave out spin–orbit coupling.", "The remaining notes are on the crystal's structure and ground state.", "r²SCAN puts the magnetic metals Cr, Fe and Co too low in energy beside many of their compounds, so one that has been made can seem unstable, most of all where that element is among its competing phases.", "r²SCAN can give a metal moments that are too large, or that the real one lacks, and can choose the wrong order."], "caution": "The crystal's structure or ground state is in some doubt; see the notes after the results.", "values": {"log_moment_slope_with_log_volume": 2.15, "hydrostatic_bulk_modulus_GPa": 158}, "structure": {"cell": {"a": 3.803, "b": 9.994, "c": 12.963}, "sites": [["Hf", "4c", 0, 0.1328, 0.25], ["Hf", "8f", 0, 0.4227, 0.116], ["Fe", "8f", 0, 0.2774, 0.5839], ["Si", "4c", 0, 0.8349, 0.25], ["Si", "8f", 0, 0.1097, 0.0422]], "relaxed_in": "r²SCAN", "starting_structure": "a calculated one from the Materials Project"}, "ground_state": {"method": "r²SCAN", "program": "dft", "energy_above_hull_meV_per_atom": 26, "magnetic_order": "antiferromagnetic"}, "notes_on_the_results": {"notes": ["With 2% less and more volume (steps of 0.02 in ln V), and the shape and atoms relaxed, in the same magnetic order, the pressure changes by +3.29 and −3.03 GPa, which is a bulk modulus of 158 GPa. Each 1% of volume changes a by 0.27%, b by 0.39% and c by 0.34%.", "The integral of the spin density's size, which is 0.60 μB per atom, changes by −4.42% when squeezed and by +4.17% when stretched, so d ln m/d ln V is 2.15.", "The remaining notes are on the crystal's structure and ground state.", "In its magnetic order, a distortion shifts atoms by up to 0.02 Å, which is averaged out in the structure that is given."]}, "run_times": {"this_property": ["r²SCAN relaxation in a fixed cell, 7 runs (32 atoms, 210 k-points, spin-polarised): from 3.4 min (4 steps) to 5.1 min (5 steps) on 16 vCPUs (AMD EPYC), summing to 30 min."]}}